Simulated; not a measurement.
{"guest": "Ag", "face": "CoSi(100)", "about": "Ag in place of Si, from the face inwards. That bears on whether it gathers at the face of a growing film of CoSi, or is buried in it. The face was cut from the crystal with a = 4.42 Å, with Co and Si outermost. In r²SCAN+rVV10 a thinner clean slab has a lower magnetic state, which isn't used.", "method": "Plane-wave PAW DFT in VASP 6.6.1, with its usual datasets at 450 eV. rev-vdW-DF2 made the structures, from the proposals of the learned potential PET-MAD. RPBE, BEEF-vdW and r²SCAN+rVV10 are single points on those, with all lengths scaled to each one's own lattice. The face is an ideal one, in a small cell with no other defect, and energies are electronic unless they say otherwise. The slab is Co40Si40, 9.7 Å thick with its lowest 24 atoms held, in a cell of 0.78 nm² by 23.3 Å. Its k-mesh is 3×3 for structures and 4×4 shifted for energies, which are extrapolated from a Gaussian smearing of 0.2 eV, and have a dipole correction. The slab's runs have no spin, and each state was tested for a magnet from one start in rev-vdW-DF2. Against rev-vdW-DF2's, lengths are +0.9% in RPBE, +0.3% in BEEF-vdW, -0.9% in r²SCAN+rVV10. The guest is counted from solid Ag, and the atom that it replaces from solid Si, which needn't be in equilibrium with this compound.", "search": "One Si atom was replaced in each of 4 of its planes. At each site, PET-MAD relaxed 32 starts up to 1.5 Å off the site, and DFT the lowest one or two that stayed within 2.4 Å of it and left the other atoms on theirs. Any structure in which whole planes of the film had slid was set aside, even if lower, since these values are for the unfaulted film. The guest may be lower between the atoms, on top of the face, or where a neighbour has filled the site, none of which is sought here, and nor is any barrier.", "known_errors": ["Our check against measurements, mostly quoted ones, had only lone atoms in pure metals, with no halogen and only two on a lattice site. It added the interstitials' zero-point energies. For the deepest H's energy against the enthalpy of solution in the bulk, in 14 cases (H), rev-vdW-DF2 was off by a mean 0.11 eV (24% of their mean size), and by 21% in the changes between them, which met our mark. The first figure is 42% in RPBE, 52% in BEEF-vdW and 23% in r²SCAN+rVV10. For the face's state against the deepest, beside the enthalpy of segregation, in 15 cases (C, S, Si and H), rev-vdW-DF2 was off by a mean 0.29 eV (23% of their mean size), and by 56% in the changes between them, which missed our mark. The first figure is 25% in RPBE, 25% in BEEF-vdW and 30% in r²SCAN+rVV10. Those on a lattice site were off by 0.70 eV (50%) and 0.75 eV (79%), against measurements that we had marked beforehand as weak.", "In random samples, the differences between a case's states and tops moved by a mean 0.01 eV (1% of their mean size) and at most 0.10 eV, in 174 cases, with two more k-points each way in rev-vdW-DF2. Lone atoms' formation energies then moved by a mean 0.01 eV (1% of their mean size) and at most 0.14 eV, in 171 cases. The Bader charges' grid wasn't tested.", "Our DFT code, a second code with its own datasets, differed on the energies between states and tops by a mean 0.02 eV (1% of their mean size) and at most 0.14 eV, in 122 cases, and in r²SCAN+rVV10 by a mean 0.02 eV (1% of their mean size) and at most 0.15 eV, in 122 cases. It didn't repeat the formation energies.", "On lattice sites, a larger slab moved those differences in rev-vdW-DF2 by a mean 0.11 eV (13% of their mean size) and at most 0.53 eV, in 18 cases, and the formation energies by a mean 0.09 eV (5% of their mean size) and at most 0.59 eV, in 20 cases.", "Between the atoms, a larger slab moved those differences in rev-vdW-DF2 by a mean 0.08 eV (4% of their mean size) and at most 0.37 eV, in 9 cases, and the formation energies by a mean 0.05 eV (4% of their mean size) and at most 0.20 eV, in 9 cases.", "With three times the starts, on the same potential, 1 of 119 states and 1 of 15 tops were new or over 0.05 eV lower."], "sites": [{"site_under_the_outermost_atoms_Å": 0.0, "the_guest_lies": "in the site", "formation_energy_eV": {"rev-vdW-DF2": 1.84, "RPBE": 1.71, "BEEF-vdW": 1.74, "r²SCAN+rVV10": 2.11, "range": "0.40 eV, 22% of their mean size", "signs": "agree"}, "energy_over_that_at_4.4_Å_eV": {"rev-vdW-DF2": -1.19, "RPBE": -1.39, "BEEF-vdW": -1.52, "r²SCAN+rVV10": -1.31, "range": "0.33 eV, 24% of their mean size", "signs": "agree"}, "in_rev-vdW-DF2": {"move_off_the_site_Å": 0.53, "height_over_the_clean_face's_outermost_atoms_Å": 0.51, "nearest_neighbours_Å": {"Co": [2.57, 2.57, 2.63, 2.7, 2.83], "Si": [2.75, 2.8, 3.03]}, "bader_charge_e": -0.09, "largest_move_of_a_film_atom_Å": 0.11, "it_and_its_neighbours_Å": "Ag 0.00 0.00 0.51; Co -0.98 -2.30 -0.09; Co -0.96 2.32 -0.05; Co 2.22 0.02 -0.90; Co -2.33 -0.02 -0.86; Si 1.28 2.15 -0.63; Si 1.27 -2.22 -0.65; Co -0.04 -0.94 -2.16; Si -0.87 1.29 -2.09"}}, {"site_under_the_outermost_atoms_Å": 0.6, "the_guest_lies": "beside or over the vacancy, rather than in it", "formation_energy_eV": {"rev-vdW-DF2": 2.07, "RPBE": 1.9, "BEEF-vdW": 1.98, "r²SCAN+rVV10": 2.29, "range": "0.39 eV, 19% of their mean size", "signs": "agree"}, "energy_over_that_at_4.4_Å_eV": {"rev-vdW-DF2": -0.96, "RPBE": -1.2, "BEEF-vdW": -1.28, "r²SCAN+rVV10": -1.13, "range": "0.32 eV, 28% of their mean size", "signs": "agree"}, "in_rev-vdW-DF2": {"move_off_the_site_Å": 1.44, "height_over_the_clean_face's_outermost_atoms_Å": 0.79, "nearest_neighbours_Å": {"Co": [2.47, 2.5, 2.84, 2.92], "Si": [2.68, 2.78]}, "bader_charge_e": -0.07, "largest_move_of_a_film_atom_Å": 0.13, "it_and_its_neighbours_Å": "Ag 0.00 0.00 0.79; Co 2.31 0.07 -0.09; Co -2.33 0.07 -0.12; Si -1.45 -2.11 -0.01; Si -1.42 2.25 -0.03; Co 0.79 -2.19 -0.83; Co 0.81 2.28 -0.85"}}, {"site_under_the_outermost_atoms_Å": 3.0, "the_guest_lies": "in the site", "formation_energy_eV": {"rev-vdW-DF2": 3.01, "RPBE": 3.06, "BEEF-vdW": 3.22, "r²SCAN+rVV10": 3.39, "range": "0.38 eV, 12% of their mean size", "signs": "agree"}, "energy_over_that_at_4.4_Å_eV": {"rev-vdW-DF2": -0.02, "RPBE": -0.04, "BEEF-vdW": -0.04, "r²SCAN+rVV10": -0.03, "range": "0.02 eV, of values near zero", "signs": "too near zero to tell"}, "in_rev-vdW-DF2": {"move_off_the_site_Å": 0.09, "height_over_the_clean_face's_outermost_atoms_Å": -2.9, "nearest_neighbours_Å": {"Co": [2.48, 2.51, 2.53, 2.53, 2.54, 2.56, 2.6], "Si": [2.66, 2.66, 2.71, 2.74, 2.74, 2.76]}, "bader_charge_e": -0.23, "largest_move_of_a_film_atom_Å": 0.33, "it_and_its_neighbours_Å": "Ag 0.00 0.00 -2.90; Co -2.33 0.01 -2.05; Co -0.96 2.32 -2.97; Co 1.43 -1.43 -4.42; Co -0.07 0.98 -0.57; Co 2.41 -0.04 -2.09; Co -0.95 -2.38 -3.05; Co 0.08 0.90 -5.34; Si 1.37 -2.17 -2.20; Si 1.31 2.18 -2.12; Si -2.16 0.82 -4.32; Si -0.87 -1.29 -0.65; Si 2.19 0.78 -4.36; Si -0.78 -1.39 -5.16"}}, {"site_under_the_outermost_atoms_Å": 4.4, "the_guest_lies": "in the site", "formation_energy_eV": {"rev-vdW-DF2": 3.03, "RPBE": 3.1, "BEEF-vdW": 3.26, "r²SCAN+rVV10": 3.43, "range": "0.40 eV, 12% of their mean size", "signs": "agree"}, "in_rev-vdW-DF2": {"move_off_the_site_Å": 0.03, "height_over_the_clean_face's_outermost_atoms_Å": -4.37, "nearest_neighbours_Å": {"Co": [2.5, 2.5, 2.5, 2.52, 2.55, 2.56, 2.56], "Si": [2.68, 2.68, 2.69, 2.7, 2.73, 2.74]}, "bader_charge_e": -0.24, "largest_move_of_a_film_atom_Å": 0.24, "it_and_its_neighbours_Å": "Ag 0.00 0.00 -4.37; Co 0.04 -0.94 -6.68; Co -2.32 0.04 -5.29; Co -0.94 -2.32 -4.32; Co 1.44 1.45 -2.89; Co -0.92 2.38 -4.28; Co 2.38 0.07 -5.29; Co 0.11 -0.89 -1.97; Si 1.34 -2.17 -5.17; Si -2.15 -0.82 -3.00; Si 1.38 2.18 -5.14; Si -0.83 1.34 -6.56; Si -0.77 1.40 -2.15; Si 2.20 -0.78 -2.94"}}], "doubts": ["Some of these results are doubtful; see the notes after them."], "notes_on_the_results": {"doubts": ["The clean slab may be a magnet, as its test with spin gave no usable energy."]}, "run_times": ["rev-vdW-DF2 single points on a crystal at several volumes in VASP, 3 runs (1 to 8 atoms): 347 to 525 s each on 16 vCPUs (AMD EPYC).", "RPBE single points on a crystal at several volumes in VASP, 3 runs (1 to 8 atoms): 23 to 93 s each on 16 vCPUs (AMD EPYC).", "BEEF-vdW single points on a crystal at several volumes in VASP, 3 runs (1 to 8 atoms): 395 to 598 s each on 16 vCPUs (AMD EPYC).", "r²SCAN+rVV10 single points on a crystal at several volumes in VASP, 3 runs (1 to 8 atoms): 118 to 367 s each on 16 vCPUs (AMD EPYC).", "a search with the learned potential PET-MAD, 5 runs (80 atoms): 43 to 114 s each on 16 vCPUs (AMD EPYC, Intel Xeon).", "rev-vdW-DF2 relaxation of a slab in VASP, with the learned potential PET-MAD choosing the steps, 7 runs (80 atoms): 937 to 2,123 s each on 16 vCPUs (AMD EPYC).", "rev-vdW-DF2 single point on a slab in VASP, with Bader's charges by critic2, 5 runs (80 atoms): 721 to 1,082 s each on 16 vCPUs (AMD EPYC, Intel Xeon).", "RPBE, BEEF-vdW and r²SCAN+rVV10 single points on a slab in VASP, 5 runs (80 atoms): 2,099 to 4,294 s each on 16 vCPUs (AMD EPYC, Intel Xeon).", "rev-vdW-DF2 test for spin in VASP, 5 runs (80 atoms): 1,974 to 8,537 s each on 16 vCPUs (AMD EPYC, Intel Xeon)."]}